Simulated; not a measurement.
{"formula": "Li2CdGeO4", "space_group": "Pmn2_1", "property": "infrared spectrum", "method": {"name": "r²SCAN, from the harmonic vibrations at Γ and the Born charges", "program": "dft", "known_error": "In our tests of r²SCAN on 200 measured infrared and Raman lines of 41 crystals, half of the frequencies were within 1.6% and nine in ten within 7%, soft ones worst, but no intensity was compared with a measurement."}, "notes": ["By symmetry, the optical modes are 10A2, seen in Raman spectra alone; and 13A1 + 9B1 + 13B2, seen in both Raman and infrared spectra.", "Only a few kinds of bond are examined in naming a mode's motion, so it may also stretch others.", "The lines are at their harmonic, transverse frequencies. Stability away from Γ wasn't calculated. Intensities are areas, averaged over directions and for a mole of the formula as it's written. A relative one has the largest as 100, and is null where symmetry forbids the line. Brackets give the direction of the field that is absorbed. Only the main shares of the kinetic energy are given.", "The remaining notes are on the crystal's structure and ground state.", "The gap in r²SCAN is typically 20 to 30% too narrow, by our tests."], "structure": {"cell": {"a": 6.656, "b": 5.436, "c": 5.13}, "sites": [["Li", "4b", 0.25, 0.1705, 0], ["Cd", "2a", 0, 0.6834, 0.0039], ["Ge", "2a", 0, 0.3143, 0.4935], ["O", "2a", 0, 0.2957, 0.1507], ["O", "2a", 0, 0.6315, 0.5733], ["O", "4b", 0.2124, 0.1649, 0.6222]], "relaxed_in": "r²SCAN", "starting_structure": "a measured one from the Crystallography Open Database"}, "values": {"infrared_active_lines": 35, "strongest_line_cm-1": 708, "its_intensity_km_per_mol": 653, "total_intensity_km_per_mol": 3966, "highest_polar_longitudinal_frequency_cm-1": 802, "lines": [{"frequency_cm-1": 72, "symmetry": "A2", "relative_intensity": null, "raman_active": true, "kinetic_energy": "Cd 73%"}, {"frequency_cm-1": 86, "symmetry": "A1 (∥ c)", "relative_intensity": 0, "raman_active": true, "kinetic_energy": "Cd 92%"}, {"frequency_cm-1": 95, "symmetry": "B2 (∥ b)", "relative_intensity": 0, "raman_active": true, "kinetic_energy": "Cd 86%"}, {"frequency_cm-1": 140, "symmetry": "B2 (∥ b)", "relative_intensity": 4, "raman_active": true, "kinetic_energy": "Cd 49%, Ge 30%, O 19%"}, {"frequency_cm-1": 144, "symmetry": "A1 (∥ c)", "relative_intensity": 1, "raman_active": true, "kinetic_energy": "Ge 56%, O 31%", "motion": "shifts GeO₄ groups"}, {"frequency_cm-1": 153, "symmetry": "B1 (∥ a)", "relative_intensity": 6, "raman_active": true, "kinetic_energy": "Cd 43%, O 37%"}, {"frequency_cm-1": 155, "symmetry": "A1 (∥ c)", "relative_intensity": 8, "raman_active": true, "kinetic_energy": "Cd 46%, Ge 35%, O 17%"}, {"frequency_cm-1": 176, "symmetry": "B2 (∥ b)", "relative_intensity": 0, "raman_active": true, "kinetic_energy": "Ge 59%, O 24%", "motion": "shifts GeO₄ groups"}, {"frequency_cm-1": 180, "symmetry": "A2", "relative_intensity": null, "raman_active": true, "kinetic_energy": "O 81%, Li 18%", "motion": "turns GeO₄ groups"}, {"frequency_cm-1": 198, "symmetry": "A2", "relative_intensity": null, "raman_active": true, "kinetic_energy": "Ge 55%, O 34%", "motion": "shifts GeO₄ groups"}, {"frequency_cm-1": 283, "symmetry": "B1 (∥ a)", "relative_intensity": 1, "raman_active": true, "kinetic_energy": "O 68%, Li 26%"}, {"frequency_cm-1": 289, "symmetry": "A2", "relative_intensity": null, "raman_active": true, "kinetic_energy": "O 70%, Li 30%", "motion": "bends GeO₄ groups"}, {"frequency_cm-1": 298, "symmetry": "A1 (∥ c)", "relative_intensity": 2, "raman_active": true, "kinetic_energy": "O 72%, Ge 16%", "motion": "turns GeO₄ groups"}, {"frequency_cm-1": 311, "symmetry": "B2 (∥ b)", "relative_intensity": 0, "raman_active": true, "kinetic_energy": "O 86%", "motion": "turns GeO₄ groups"}, {"frequency_cm-1": 315, "symmetry": "B1 (∥ a)", "relative_intensity": 3, "raman_active": true, "kinetic_energy": "O 62%, Ge 28%"}, {"frequency_cm-1": 336, "symmetry": "B1 (∥ a)", "relative_intensity": 2, "raman_active": true, "kinetic_energy": "O 80%", "motion": "bends GeO₄ groups"}, {"frequency_cm-1": 370, "symmetry": "A1 (∥ c)", "relative_intensity": 7, "raman_active": true, "kinetic_energy": "O 57%, Li 22%, Ge 18%"}, {"frequency_cm-1": 377, "symmetry": "A2", "relative_intensity": null, "raman_active": true, "kinetic_energy": "O 75%, Cd 16%", "motion": "turns GeO₄ groups"}, {"frequency_cm-1": 383, "symmetry": "A2", "relative_intensity": null, "raman_active": true, "kinetic_energy": "Li 58%, O 40%"}, {"frequency_cm-1": 384, "symmetry": "B2 (∥ b)", "relative_intensity": 4, "raman_active": true, "kinetic_energy": "O 71%, Li 16%", "motion": "bends GeO₄ groups"}, {"frequency_cm-1": 386, "symmetry": "B1 (∥ a)", "relative_intensity": 7, "raman_active": true, "kinetic_energy": "O 80%", "motion": "turns GeO₄ groups"}, {"frequency_cm-1": 398, "symmetry": "A1 (∥ c)", "relative_intensity": 32, "raman_active": true, "kinetic_energy": "O 84%", "motion": "bends GeO₄ groups"}, {"frequency_cm-1": 411, "symmetry": "B2 (∥ b)", "relative_intensity": 35, "raman_active": true, "kinetic_energy": "O 72%, Li 21%", "motion": "bends GeO₄ groups"}, {"frequency_cm-1": 412, "symmetry": "A2", "relative_intensity": null, "raman_active": true, "kinetic_energy": "Li 54%, O 44%"}, {"frequency_cm-1": 415, "symmetry": "B1 (∥ a)", "relative_intensity": 46, "raman_active": true, "kinetic_energy": "Li 80%, O 20%"}, {"frequency_cm-1": 423, "symmetry": "B2 (∥ b)", "relative_intensity": 4, "raman_active": true, "kinetic_energy": "Li 50%, O 45%"}, {"frequency_cm-1": 426, "symmetry": "A1 (∥ c)", "relative_intensity": 15, "raman_active": true, "kinetic_energy": "Li 73%, O 23%"}, {"frequency_cm-1": 446, "symmetry": "A1 (∥ c)", "relative_intensity": 41, "raman_active": true, "kinetic_energy": "Li 61%, O 38%"}, {"frequency_cm-1": 459, "symmetry": "A2", "relative_intensity": null, "raman_active": true, "kinetic_energy": "Li 75%, O 25%"}, {"frequency_cm-1": 462, "symmetry": "B1 (∥ a)", "relative_intensity": 50, "raman_active": true, "kinetic_energy": "Li 73%, O 26%"}, {"frequency_cm-1": 464, "symmetry": "A1 (∥ c)", "relative_intensity": 30, "raman_active": true, "kinetic_energy": "Li 60%, O 38%"}, {"frequency_cm-1": 466, "symmetry": "B2 (∥ b)", "relative_intensity": 62, "raman_active": true, "kinetic_energy": "Li 59%, O 35%"}, {"frequency_cm-1": 473, "symmetry": "B1 (∥ a)", "relative_intensity": 0, "raman_active": true, "kinetic_energy": "Li 79%, O 20%"}, {"frequency_cm-1": 478, "symmetry": "A2", "relative_intensity": null, "raman_active": true, "kinetic_energy": "Li 61%, O 37%"}, {"frequency_cm-1": 483, "symmetry": "B2 (∥ b)", "relative_intensity": 0, "raman_active": true, "kinetic_energy": "Li 58%, O 38%"}, {"frequency_cm-1": 489, "symmetry": "B2 (∥ b)", "relative_intensity": 27, "raman_active": true, "kinetic_energy": "Li 76%, O 19%"}, {"frequency_cm-1": 495, "symmetry": "A1 (∥ c)", "relative_intensity": 1, "raman_active": true, "kinetic_energy": "Li 48%, O 42%"}, {"frequency_cm-1": 686, "symmetry": "A1 (∥ c)", "relative_intensity": 22, "raman_active": true, "kinetic_energy": "O 84%, Ge 16%", "motion": "stretches Ge–O antisymmetrically"}, {"frequency_cm-1": 696, "symmetry": "B2 (∥ b)", "relative_intensity": 24, "raman_active": true, "kinetic_energy": "O 83%, Ge 17%", "motion": "stretches Ge–O antisymmetrically"}, {"frequency_cm-1": 708, "symmetry": "B1 (∥ a)", "relative_intensity": 100, "raman_active": true, "kinetic_energy": "O 83%, Ge 17%", "motion": "stretches Ge–O antisymmetrically"}, {"frequency_cm-1": 709, "symmetry": "A1 (∥ c)", "relative_intensity": 45, "raman_active": true, "kinetic_energy": "O 86%", "motion": "stretches Ge–O antisymmetrically"}, {"frequency_cm-1": 722, "symmetry": "A2", "relative_intensity": null, "raman_active": true, "kinetic_energy": "O 81%, Ge 19%", "motion": "stretches Ge–O antisymmetrically"}, {"frequency_cm-1": 723, "symmetry": "B2 (∥ b)", "relative_intensity": 9, "raman_active": true, "kinetic_energy": "O 90%", "motion": "stretches Ge–O"}, {"frequency_cm-1": 745, "symmetry": "A1 (∥ c)", "relative_intensity": 3, "raman_active": true, "kinetic_energy": "O 97%", "motion": "stretches Ge–O"}, {"frequency_cm-1": 773, "symmetry": "B2 (∥ b)", "relative_intensity": 13, "raman_active": true, "kinetic_energy": "O 89%", "motion": "stretches Ge–O"}]}, "ground_state": {"method": "r²SCAN", "program": "dft", "energy_above_hull_meV_per_atom": 0, "magnetic_order": "none"}, "notes_on_the_results": {"notes": ["The Born charges, as means over directions and each element's atoms, are 1.04 for Li, 2.25 for Cd, 2.98 for Ge and −1.83 for O. A line's dipole needn't follow from the mean Born charges, since their principal values run from −2.45 to −1.45 for O."]}, "run_times": {"this_property": ["r²SCAN DFPT Γ-point phonons, permittivity and Born charges with their ground state (16 atoms, 54 k-points, further k-points of its own for the field's response): 3.8 min on 4 vCPUs (Intel Xeon Platinum 8124M)."]}}